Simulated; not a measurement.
{"reaction": "[Ge(OH)₄] + H₂O₂ ⇌ [Ge(HO₂)(OH)₃(H₂O)]", "what": "Exchange of hydroxide, oxide or water for H₂O₂, to give Ge(IV) with 1 × peroxide, at a net charge of 0", "ligand": {"name": "peroxide", "as_a_neutral_molecule": "H₂O₂", "SMILES_without_its_movable_protons,_and_with_its_donors_numbered": "[O-:1][O-:2]"}, "about": "An equilibrium in water at 25 °C and infinite dilution, of the sort that decides what wet etches, cleans and polishes dissolve and keep in solution. A complex here has one central atom, and is given in its lowest form found, with whatever number of bound waters that has. Ions and ligands are crossed to fill series, so many of these species would really precipitate, polymerise or react further, or form too slowly to be seen, and none of that is considered.", "series": ["Exchange of hydroxide, oxide or water for H₂O₂, to give M(IV) with 1 × peroxide, at a net charge of 0", "Exchange of hydroxide, oxide or water for L, with a charge of 0, to give Ge(IV) with 1 × L, at a net charge of 0", "Exchange of hydroxide, oxide or water for H₂O₂, to give Ge(IV) with n × peroxide, at a net charge of 0", "Exchange of hydroxide, oxide or water for H₂O₂, to give Ge(IV) with 1 × peroxide, at a net charge of q"], "method": {"solvent": "There are two models of the water, both inside a continuum. The fuller one gives each solute 12 explicit outer waters, beyond any that are bound to its centre. The other has no outer waters. The continuum has no hydrogen bonds, and hydrates small or highly charged ions too weakly, so without outer waters a reaction that neutralises charge is often too favourable by many powers of ten.", "structures": "The learned potential OrbMol-v2, with a cheap continuum and corrections from DFT, searched the number of bound waters, the donors, the protons' places, the shape and the conformation. The lowest forms were then relaxed in B3LYP-D4 by PySCF, in C-PCM water with SMD's radii, with def2-SVP on H to F, def2-TZVP on heavier atoms (less the main groups' f functions), and diffuse functions on N, chalcogens and halogens. They were ranked by their free energy in ωB97M-V, the main method, less 8 kJ/mol for each bound water, which is our estimate of its gain from outer waters. The lowest was given outer waters, as were any close second and any likely form with one or two more bound waters, which may last only among outer ones. The lowest of those was then taken, by that method and the potential's vibrations, or by DFT's own where those were in doubt. It's used in every method. The model with no outer waters uses the form from which that cluster was begun, which needn't be its own lowest. Except under its clusters, a species is described below as it is with no outer waters.", "outer_waters": "The learned potential searched about 250 arrangements of the outer waters on that form, and B3LYP-D4 relaxed the whole of the likeliest cluster in which the solute keeps its protons and ligands. Its vibrations are from one-sided differences of DFT's forces, less the potential's estimate of their anharmonic error. A solute X has the chemical potential of X(H₂O)₁₂, less that of (H₂O)₁₂ at a twelfth of the liquid's concentration. One minimum so stands for the liquid's many arrangements. Bound waters may come off as it relaxes, which leaves more than 12 outer ones, and those further ones are subtracted at water's own chemical potential. The solute's conformation isn't searched again among the waters, so it may keep an inner hydrogen bond that they would really open. A free ligand, or an ion with only water's ligands, usually has the mean of two or three independent searches. Any CCSD(T) value with outer waters is ωB97M-V's, plus what CCSD(T) changes in the reaction without them, in which each proton is for this counted as H₃O⁺ less H₂O. There is none if a species has another form among the waters.", "free_energies": "All methods share the terms for nuclear motion: a rigid rotor with B3LYP-D4's unscaled harmonic vibrations, from differences of its forces, with Grimme's free-rotor entropy for modes under about 100 cm⁻¹. Small imaginary wavenumbers, which waters' nearly free turns often give, count as real. The terms include the spin's multiplicity and the symmetry number, which for a complex and its clusters is that of its donors on the nearest ideal polyhedron, halved if it's chiral and its ligand isn't. A linear complex has the whole molecule's, if that is larger. Other forms, conformers and orbital degeneracy aren't counted. Solutes are at 1 mol/L, and water is the pure liquid.", "energies": "Final energies are single points by PySCF, in the def2-TZVPD basis with density fitting, in SMD's continuum of water at 25 °C, with SMD18's radii for Br and I and at least 2 Å for each metal. Elements past Kr have def2's scalar-relativistic core potentials, and there is no other relativity, no spin–orbit coupling and no counterpoise correction. The second continuum is C-PCM, with 1.2 times the van der Waals radii (1.32 Å for H, and at least 2.4 Å for metals) and no surface tensions. The values in a vacuum are on the same structures. There most ions with two or more negative charges don't bind their last electrons, which only the basis holds in. CCSD(T) is a composite estimate of its basis limit in a vacuum, with ωB97M-V's solvation energy added: Hartree–Fock in quadruple zeta, MP2's correlation extrapolated from triple and quadruple zeta (both by PySCF), and Psi4's DLPNO-CCSD(T) less its local MP2 in triple zeta, with its normal cut-offs, but for a tight one on pairs and looser ones on triples. The bases are jun-cc-pV(n+d)Z for H, B to F and Al to Cl, cc-pwCVnZ for the d block, and aug-cc-pwCVnZ less its highest diffuse shell for the heavier p block, with core potentials from Cu on. The d block's outer cores and the heavier p block's d shells are correlated, and other cores are frozen. On 14 small reactions of ours, the local approximation was 0.014 eV (0.6% of their mean size) from canonical CCSD(T) on average, and at most 0.04 eV (3%), and bound every complex a little too weakly.", "water": "With outer waters, a water molecule's chemical potential is the step from (H₂O)₁₂ to (H₂O)₁₃, by the means of about 16 searches of each. Without them, it's that of one molecule in the continuum, at 55.34 mol/L.", "properties": "Charges, spins and Wiberg's bond orders are of ωB97M-V's orbitals in SMD, in intrinsic atomic orbitals that are built on the free atoms' Hartree–Fock orbitals. The frontier levels are that calculation's too, where the lowest empty one is often a diffuse state, and the dipole is about the centre of mass.", "tests": "Of 464 species that were searched again with twice the starts, 13 came out over 14 kJ/mol lower with outer waters, which is 2.5 powers of ten in a constant, and 13 as much higher. The largest fall was 25 kJ/mol. Of 925 searches of outer waters on ions that had several, 1 ended over 25 kJ/mol above their middle one, or the lower of two. Such a stray is left out, but wouldn't be noticed in a complex with a ligand, which nearly always has only one. In 189 reactions with no outer waters, ωB97M-V/def2-QZVPPD was 2.9 kJ/mol from the main method on average (4.2% of their free energies' mean size). In 189 reactions with no outer waters, ωB97M-V by Psi4 was 0.9 kJ/mol from the main method on average (1.3% of their free energies' mean size).", "runs": "The runs below include those on rival forms, whose warnings needn't apply to the forms that are used."}, "results": [{"model": "with 12 outer waters", "equation": "[Ge(OH)₄] + H₂O₂ ⇌ [Ge(HO₂)(OH)₃(H₂O)]", "known_error": "We found too few measured constants of this sort to check it. As a rough guide, this is the check of our binding constants. Against 553 binding constants that were measured, or follow from measured constants, ωB97M-V's values with 12 outer waters were 2.5 powers of ten off on average (50% of their mean size), with a mean error of +1.8.", "scatter": "Independent searches of one solute's outer waters scatter by about 6 kJ/mol, which here is a standard deviation of about 1.3 in the value.", "log₁₀ K of exchange": {"ωB97M-V": -1.7, "PBE0-D3(BJ)": -3.4, "r²SCAN-D4": -1.4, "CCSD(T)": -2.8}, "agreement": "The 4 methods agree in sign, and span 2.0, or 118% of ωB97M-V's value. They share the structures and the model of the water, whose errors aren't in that spread."}, {"model": "with no outer waters", "equation": "[Ge(OH)₄] + H₂O₂ ⇌ [Ge(HO₂)(OH)₃(H₂O)]", "known_error": "We found too few measured constants of this sort to check it. As a rough guide, this is the check of our binding constants. Against 553 binding constants that were measured, or follow from measured constants, ωB97M-V's values with no outer waters were 9.3 powers of ten off on average (185% of their mean size), with a mean error of +9.3.", "log₁₀ K of exchange": {"ωB97M-V": -6.1, "PBE0-D3(BJ)": -7.1, "r²SCAN-D4": -5.3, "LC-ωPBE-D3(BJ)": -7.4, "CCSD(T)": -7.2}, "agreement": "The 5 methods agree in sign, and span 2.1, or 34% of ωB97M-V's value. They share the structures and the model of the water, whose errors aren't in that spread.", "in_another_continuum": {"ωB97M-V in C-PCM": -5.9}}], "free_energy's_parts_kJ_per_mol": {"ωB97M-V energy in a vacuum": 9.6, "ωB97M-V SMD solvation": -17.7, "B3LYP-D4 nuclear motion, with spin and symmetry": 42.7, "total with no outer waters": 34.6, "ωB97M-V change to the model with outer waters": -25.1, "total with 12 outer waters": 9.5}, "species": [{"species": "[Ge(OH)₄]", "spin": "singlet", "coordination_number": 4, "shape": "tetrahedral", "bonds_to_the_centre": [{"donor": "OH", "B3LYP-D4_lengths_Å": [1.774, 1.774, 1.774, 1.774], "ωB97M-V_bond_orders": [0.78, 0.78, 0.78, 0.78]}], "ωB97M-V_charges_e": {"Ge": 1.8, "OH, on average": -0.45}, "most_positive_proton": {"on": "O", "ωB97M-V_charge_e": 0.421, "B3LYP-D4_bond_length_Å": 0.971}, "ωB97M-V_levels_eV": {"highest filled": -11.522, "lowest empty": 0.445}, "ωB97M-V_dipole_D": 0.01, "ωB97M-V_SMD_solvation_energy_kJ_per_mol": -80.2, "CCSD_T1_diagnostic": 0.0129, "B3LYP-D4_zero_point_energy_kJ_per_mol": 140.5, "B3LYP-D4_symmetric_stretch_of_the_bonds_to_the_centre_cm⁻¹": 674, "symmetry_number": 12, "searched": {"relaxations by the learned potential": 264, "constitutions ranked by DFT": 5, "forms that DFT began to relax": 7}, "its_clusters_with_outer_waters": [{"hydrogen_bonds_given_to_the_outer_waters": 4, "hydrogen_bonds_taken_from_them": 3, "ωB97M-V_charge_on_them_e": 0.18, "B3LYP-D4_bonds_to_the_centre_Å": {"OH": [1.765, 1.769, 1.777, 1.778]}, "ωB97M-V_chemical_potential_less_that_with_no_outer_waters_kJ_per_mol": 5.1}, {"hydrogen_bonds_given_to_the_outer_waters": 4, "hydrogen_bonds_taken_from_them": 5, "ωB97M-V_charge_on_them_e": 0.08, "B3LYP-D4_bonds_to_the_centre_Å": {"OH": [1.765, 1.768, 1.78, 1.783]}, "ωB97M-V_chemical_potential_less_that_with_no_outer_waters_kJ_per_mol": 11.3}, {"hydrogen_bonds_given_to_the_outer_waters": 4, "hydrogen_bonds_taken_from_them": 5, "ωB97M-V_charge_on_them_e": 0.08, "B3LYP-D4_bonds_to_the_centre_Å": {"OH": [1.767, 1.77, 1.775, 1.782]}, "ωB97M-V_chemical_potential_less_that_with_no_outer_waters_kJ_per_mol": 9.2}]}, {"species": "H₂O₂", "spin": "singlet", "the_ligands'_movable_protons_are_on": {"O": 2}, "most_positive_proton": {"on": "O", "ωB97M-V_charge_e": 0.427, "B3LYP-D4_bond_length_Å": 0.975}, "ωB97M-V_most_negative_donor's_charge_e": -0.43, "ωB97M-V_levels_eV": {"highest filled": -11.226, "lowest empty": 1.436}, "ωB97M-V_dipole_D": 2.77, "ωB97M-V_SMD_solvation_energy_kJ_per_mol": -37.8, "CCSD_T1_diagnostic": 0.012, "B3LYP-D4_zero_point_energy_kJ_per_mol": 68.7, "symmetry_number": 2, "searched": {"relaxations by the learned potential": 88, "constitutions ranked by DFT": 1, "forms that DFT began to relax": 1}, "its_clusters_with_outer_waters": [{"hydrogen_bonds_given_to_the_outer_waters": 2, "hydrogen_bonds_taken_from_them": 3, "ωB97M-V_charge_on_them_e": 0.06, "ωB97M-V_chemical_potential_less_that_with_no_outer_waters_kJ_per_mol": 17.4}, {"hydrogen_bonds_given_to_the_outer_waters": 2, "hydrogen_bonds_taken_from_them": 3, "ωB97M-V_charge_on_them_e": 0.05, "ωB97M-V_chemical_potential_less_that_with_no_outer_waters_kJ_per_mol": 14.0}, {"hydrogen_bonds_given_to_the_outer_waters": 2, "hydrogen_bonds_taken_from_them": 3, "ωB97M-V_charge_on_them_e": 0.04, "ωB97M-V_chemical_potential_less_that_with_no_outer_waters_kJ_per_mol": 11.1}]}, {"species": "[Ge(HO₂)(OH)₃(H₂O)]", "spin": "singlet", "coordination_number": 5, "shape": "trigonal bipyramidal", "opposite_each_other": ["H₂O and O of HO₂"], "bonds_to_the_centre": [{"donor": "O of HO₂", "B3LYP-D4_lengths_Å": [1.856], "ωB97M-V_bond_orders": [0.61]}, {"donor": "OH", "B3LYP-D4_lengths_Å": [1.781, 1.784, 1.787], "ωB97M-V_bond_orders": [0.76, 0.76, 0.75]}, {"donor": "H₂O", "B3LYP-D4_lengths_Å": [2.264], "ωB97M-V_bond_orders": [0.24]}], "ωB97M-V_charges_e": {"Ge": 1.75, "HO₂": -0.55, "OH, on average": -0.46, "H₂O": 0.17}, "the_ligands'_movable_protons_are_on": {"O": 1}, "most_positive_proton": {"on": "O", "ωB97M-V_charge_e": 0.438, "B3LYP-D4_bond_length_Å": 0.972}, "ωB97M-V_levels_eV": {"highest filled": -10.421, "lowest empty": 0.524}, "ωB97M-V_dipole_D": 9.31, "ωB97M-V_SMD_solvation_energy_kJ_per_mol": -135.6, "CCSD_T1_diagnostic": 0.0132, "B3LYP-D4_zero_point_energy_kJ_per_mol": 217.4, "symmetry_number": 3, "searched": {"relaxations by the learned potential": 396, "constitutions ranked by DFT": 24, "forms that DFT began to relax": 8}, "other_forms": [{"form": "[Ge(HO₂)(OH)₃]", "spin": "singlet", "shape": "tetrahedral", "donors": {"O of HO₂": 1, "OH": 3}, "the_ligands'_movable_protons_are_on": {"O": 1}, "free_energy_above_it_with_no_outer_waters_kJ_per_mol": {"ωB97M-V": -17.3, "PBE0-D3(BJ)": -22.0, "r²SCAN-D4": -14.8, "LC-ωPBE-D3(BJ)": -22.9}}], "B3LYP-D4_harmonic_wavenumbers_cm⁻¹": "86 110 129 142 171 200 208 226 233 245 266 277 292 314 319 482 588 629 645 687 695 933 956 959 980 1351 1582 3721 3736 3778 3795 3798 3813", "B3LYP-D4_atoms_Å": "Ge 0.000 0.000 0.000; O 1.553 -0.390 2.182; O 0.892 -1.156 1.145; O 1.332 1.036 -0.588; O -1.090 1.245 -1.545; O -1.098 0.705 1.215; O -0.563 -1.369 -0.992; H 0.923 -0.452 2.923; H 2.168 0.781 -0.165; H -2.061 1.240 -1.493; H -0.831 2.182 -1.552; H -1.628 1.436 0.861; H -0.990 -1.077 -1.813", "forms_compared_with_outer_waters": {"about": "Each is from its own search, and as DFT left it. Their free energies are by ωB97M-V and the learned potential's vibrations, and are unsure by about 10 kJ/mol. ", "forms": [{"form": "[Ge(HO₂)(OH)₃(H₂O)]", "spin": "singlet", "shape": "trigonal bipyramidal", "donors": {"O of HO₂": 1, "OH": 3, "H₂O": 1}, "the_ligands'_movable_protons_are_on": {"O": 1}, "free_energy_kJ_per_mol": 0}, {"form": "[Ge(HO₂)(OH)₃]", "spin": "singlet", "shape": "tetrahedral", "donors": {"O of HO₂": 1, "OH": 3}, "the_ligands'_movable_protons_are_on": {"O": 1}, "free_energy_kJ_per_mol": 20}]}, "its_clusters_with_outer_waters": [{"hydrogen_bonds_given_to_the_outer_waters": 5, "hydrogen_bonds_taken_from_them": 5, "ωB97M-V_charge_on_them_e": 0.14, "B3LYP-D4_bonds_to_the_centre_Å": {"O of HO₂": [1.878], "OH": [1.79, 1.794, 1.807], "H₂O": [2.082]}, "ωB97M-V_chemical_potential_less_that_with_no_outer_waters_kJ_per_mol": -2.4}], "the_first_cluster's_B3LYP-D4_atoms_Å": "Ge 0.000 0.000 0.000; O 1.188 -0.300 2.489; O 0.560 -1.073 1.437; O 1.602 0.537 -0.602; O -0.752 0.916 -1.711; O -0.907 1.145 1.035; O -0.771 -1.498 -0.652; H 0.535 -0.412 3.241; H 2.340 0.168 -0.047; H -1.749 0.860 -1.724; H -0.543 1.889 -1.801; H -1.414 1.848 0.563; H -0.926 -1.431 -1.607; O -2.712 -0.049 2.675; H -2.069 0.440 2.102; H -3.351 0.636 2.994; O 1.965 2.467 2.455; H 1.855 2.826 1.547; H 1.615 1.553 2.398; O -3.456 -1.279 0.270; H -3.320 -0.896 1.167; H -2.551 -1.531 -0.012; O -3.408 4.084 2.251; H -3.107 3.786 1.358; H -4.039 4.799 2.082; O -3.424 0.828 -1.442; H -3.555 0.059 -0.823; H -4.043 0.703 -2.177; O 3.608 -0.411 1.025; H 4.092 0.386 1.343; H 2.964 -0.580 1.738; O -4.446 1.906 3.538; H -5.343 1.755 3.203; H -4.131 2.719 3.066; O -2.511 3.086 -0.120; H -1.843 3.447 -0.743; H -3.008 2.408 -0.630; O -0.664 -0.601 4.385; H -0.717 -1.518 4.695; H -1.489 -0.455 3.853; O 1.867 3.212 -0.266; H 2.728 3.538 -0.569; H 1.861 2.238 -0.464; O 4.651 1.914 2.149; H 3.717 2.197 2.318; H 5.000 2.566 1.523; O -0.336 3.566 -1.770; H -0.192 4.024 -2.611; H 0.519 3.611 -1.269"}], "run_times": ["a search by a learned potential (OrbMol-v2, with a cheap continuum), with single points by B3LYP-D4 in C-PCM water in PySCF, 4 runs (3 to 13 atoms): 18 to 136 s each on 8 vCPUs (AMD EPYC, Intel Xeon).", "relaxation of the likeliest forms by B3LYP-D4 in C-PCM water, in PySCF, 4 runs (3 to 12 atoms): 17 to 182 s each on 4 vCPUs (AMD EPYC).", "a search by a learned potential (OrbMol-v2, with a cheap continuum), with single points and forces by B3LYP-D4 in C-PCM water in PySCF, 3 runs (15 to 16 atoms): 105 to 250 s each on 8 vCPUs (AMD EPYC).", "vibrations by B3LYP-D4 in C-PCM water, in PySCF, 4 runs (3 to 10 atoms): 5 to 157 s each on 4 vCPUs (AMD EPYC).", "def2-TZVPD single points in PySCF, in four functionals in SMD water, and in ωB97M-V also in C-PCM and a vacuum, 10 runs (3 to 13 atoms): 11 to 228 s each on 4 vCPUs (AMD EPYC, Intel Xeon).", "a search for forms with more bound waters by a learned potential (OrbMol-v2, with a cheap continuum), with single points by B3LYP-D4 in C-PCM water in PySCF, 2 runs (15 to 16 atoms): 37 to 45 s each on 8 vCPUs (AMD EPYC, Intel Xeon).", "a search of outer waters by a learned potential (OrbMol-v2, with a cheap continuum), 8 runs (40 to 49 atoms): 474 to 1,237 s each on 32 vCPUs (AMD EPYC, Intel Xeon).", "relaxation with outer waters by B3LYP-D4 in C-PCM water, in PySCF, 8 runs (40 to 49 atoms): 251 to 1,319 s each on 16 vCPUs (AMD EPYC, Intel Xeon).", "vibrations with outer waters by B3LYP-D4 in C-PCM water, in PySCF, 8 runs (40 to 49 atoms): 796 to 2,184 s each on 32 vCPUs (AMD EPYC, Intel Xeon).", "def2-TZVPD single points in PySCF, in three functionals in SMD water, 5 runs (45 to 49 atoms): 527 to 1,460 s each on 16 vCPUs (AMD EPYC, Intel Xeon).", "def2-TZVPD single points in PySCF, in three functionals in SMD water, 3 runs (40 atoms): 822 to 1,223 s each on 8 vCPUs (AMD EPYC).", "relaxation of the likeliest forms by B3LYP-D4 in C-PCM water, in PySCF, 2 runs (13 to 16 atoms): 104 to 350 s each on 8 vCPUs (AMD EPYC, Intel Xeon).", "vibrations by B3LYP-D4 in C-PCM water, in PySCF (13 atoms): 163 s on 16 vCPUs (AMD EPYC)."]}